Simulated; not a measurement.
{"formula": "La2Au5Al5", "space_group": "Pmmm", "property": "relaxed structure and formation energy", "method": {"name": "r²SCAN", "program": "our DFT code", "known_error": "On alloys and other crystals with few anions or none in our tests, it missed measured formation enthalpies by 0.05 eV per atom and volumes by 1.5% on average. Its competing phases and elements may have used any of our builds. Put on one zero, their energies agreed within 0.13 meV per atom in nine of ten, but about one magnetic run in fifty ended in another state."}, "notes": ["A learned potential took the relaxation's first steps, and DFT finished it. No distortion of lower symmetry was looked for, except any that an order of spins or orbitals brings, so the crystal may be unstable against one.", "The values with spin–orbit coupling rest on a further run, with no atom moved. All the others leave it out. In our tests on six compounds, our DFT code and VASP differed by 0.01 eV per atom on average in the coupling's effect on the formation energy.", "The hull is built from a list of measured and predicted phases of these elements, in the same method. Most of those were relaxed by a learned potential and then loosely by DFT, which in a few left the potential's cell as it was.", "In our tests the cohesive energies of 22 transition metals missed by 0.4 eV per atom on average, and a compound carries its elements' errors in proportion.", "The states at the Fermi level are averaged over about 0.1 eV.", "A label such as La1 counts that element's sites, in the structure's order.", "The formation energy is relative to double hcp La, fcc Au and fcc Al.", "Our list of phases has no other structure of this formula, so none was compared."], "values": {"formation_energy_eV_per_atom": -0.715, "energy_above_hull_meV_per_atom": 57, "cohesive_energy_eV_per_atom": 4.29, "band_gap_eV": 0.0, "states_at_fermi_level_per_eV_per_atom": 0.32, "unenhanced_sommerfeld_coefficient_mJ_per_K2_per_mol_of_atoms": 0.75, "density_g_per_cm3": 9.77, "volume_Å3_per_atom": 19.78, "magnetic_order": "none", "formation_energy_with_spin_orbit_eV_per_atom": -0.736, "band_gap_with_spin_orbit_eV": 0.0, "states_at_fermi_level_with_spin_orbit_per_eV_per_atom": 0.32, "dimensions_of_bonding": 3, "is_polar": false, "nearest_neighbours_Å": {"Au–Al": 2.66, "La–Au": 3.11}, "neighbours": {"La1": "6 Au (2 at 3.11 and 4 at 3.21 Å) and 12 Al (4 at 3.52 and 8 at 3.62 Å)", "La2": "10 Au (2 at 3.28, 4 at 3.31 and 4 at 3.52 Å) and 8 Al at 3.51 Å", "Au1": "4 Al at 2.77 Å, 4 Au at 2.83 Å and 4 La at 3.52 Å [distorted icosahedron]", "Au2": "4 Al at 2.66 Å, 4 Au (2 at 2.83 and 2 at 3.13 Å) and 3 La (1 at 3.11 and 2 at 3.31 Å)", "Au3": "6 Al (4 at 2.72 and 2 at 2.73 Å), 3 Au (2 at 3.13 and 1 at 3.27 Å) and 3 La (2 at 3.21 and 1 at 3.28 Å)", "Al1": "4 Au at 2.73 Å, 4 Al at 2.88 Å and 4 La at 3.52 Å [distorted icosahedron]", "Al2": "5 Au (2 at 2.66, 2 at 2.72 and 1 at 2.77 Å), 3 Al (1 at 2.73, 1 at 2.80 and 1 at 2.88 Å) and 4 La (2 at 3.51 and 2 at 3.62 Å) [icosahedron]"}, "lowest_mixture_of_other_formulas": [{"formula": "LaAu2Al2", "space_group": "P4/nmm", "share_of_atoms": 0.625, "formation_energy_eV_per_atom": -0.83, "structure_is_by_analogy": true}, {"formula": "LaAu3Al2", "space_group": "Pnma", "share_of_atoms": 0.25, "formation_energy_eV_per_atom": -0.769, "structure_is_by_analogy": true}, {"formula": "AuAl2", "space_group": "Fm-3m", "share_of_atoms": 0.125, "formation_energy_eV_per_atom": -0.483, "structure_is_from": "the Materials Project"}], "energy_above_that_mixture_meV_per_atom": 57}, "structure": {"cell": {"a": 4.362, "b": 5.533, "c": 9.838}, "sites": [["La", "1a", 0, 0, 0], ["La", "1g", 0, 0.5, 0.5], ["Au", "1d", 0.5, 0, 0.5], ["Au", "2q", 0, 0, 0.3159], ["Au", "2r", 0, 0.5, 0.1663], ["Al", "1f", 0.5, 0.5, 0], ["Al", "4v", 0.5, 0.2531, 0.2572]], "relaxed_in": "r²SCAN", "before_relaxation": {"source": "a guess, made by putting other elements into a known structure and scaling its cell", "space_group": "Pmmm", "cell": {"a": 4.461, "b": 5.528, "c": 9.755}, "sites": [["La", "1a", 0, 0, 0], ["La", "1g", 0, 0.5, 0.5], ["Au", "1d", 0.5, 0, 0.5], ["Au", "2q", 0, 0, 0.3195], ["Au", "2r", 0, 0.5, 0.1661], ["Al", "1f", 0.5, 0.5, 0], ["Al", "4v", 0.5, 0.2521, 0.2554]]}}, "notes_on_the_results": {"notes": ["No lower state came from starting with parallel or opposed spins."]}, "run_times": {"relaxation_and_ground_state": ["The learned potential PET-MAD, first guess at the structure, which DFT may not use (12 atoms): 7 s on 4 vCPUs (AMD EPYC).", "Our DFT code, r²SCAN single point, 7 runs (12 atoms): from 12 s (144 k-points, light settings) to 27 s (360 k-points) on 4 vCPUs (AMD EPYC), summing to 2.5 min.", "Our DFT code, r²SCAN single point, 4 runs (24 atoms, 72 k-points, spin-polarised, light settings): 15 to 24 s each on 16 vCPUs (AMD EPYC), summing to 75 s.", "Our DFT code, r²SCAN relaxation, 2 runs (12 atoms): 11 s (168 k-points, 4 steps) and 11 s (360 k-points, 3 steps) on 16 vCPUs (AMD EPYC).", "Our DFT code, r²SCAN single point with band energies (12 atoms, 180 k-points, bands at 192 k-points): 14 s on 16 vCPUs (AMD EPYC).", "Our DFT code, r²SCAN single point with density of states (12 atoms, 96 k-points, 768-point k-mesh for the density of states): 13 s on 16 vCPUs (AMD EPYC).", "Our DFT code, r²SCAN+SOC single point with density of states (12 atoms, 96 k-points, 768-point k-mesh for the density of states): 33 s on 16 vCPUs (AMD EPYC).", "Together these used 52 vCPU-minutes."]}}